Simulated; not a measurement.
{"formula": "Sr3Au9Ga2", "space_group": "Immm", "property": "relaxed structure and formation energy", "method": {"name": "r²SCAN", "program": "dft", "known_error": "On alloys and other crystals with few anions or none in our tests, it missed measured formation enthalpies by 0.05 eV per atom and volumes by 1.5% on average. Its competing phases and elements may have used any of our builds. Put on one zero, their energies agreed within 0.13 meV per atom in nine of ten, but about one magnetic run in fifty ended in another state."}, "notes": ["A learned potential took the relaxation's first steps, and DFT finished it. No distortion of lower symmetry was looked for, except any that an order of spins or orbitals brings, so the crystal may be unstable against one.", "The values with spin–orbit coupling rest on a further run, with no atom moved. All the others leave it out.", "The hull is built from a list of measured and predicted phases of these elements, in the same method. Most of those were relaxed by a learned potential and then loosely by DFT, which in a few left the potential's cell as it was.", "In our tests the cohesive energies of 22 transition metals missed by 0.4 eV per atom on average, and a compound carries its elements' errors in proportion.", "The states at the Fermi level are averaged over about 0.1 eV.", "A label such as Sr1 counts that element's sites, in the structure's order.", "The formation energy is relative to fcc Sr (ferromagnetic in r²SCAN, unlike the real metal; the moments lower that metal by about 8 meV per Sr atom), fcc Au and α-Ga.", "Our list of phases has no other structure of this formula, so none was compared."], "structure": {"cell": {"a": 4.526, "b": 10.36, "c": 13.155}, "sites": [["Sr", "2a", 0, 0, 0], ["Sr", "4i", 0, 0, 0.3082], ["Au", "2d", 0.5, 0, 0.5], ["Au", "8l", 0, 0.2842, 0.1228], ["Au", "8l", 0, 0.3664, 0.3337], ["Ga", "4h", 0, 0.227, 0.5]], "relaxed_in": "r²SCAN", "before_relaxation": {"source": "a calculated one from the Alexandria database", "space_group": "Immm", "cell": {"a": 4.567, "b": 10.511, "c": 13.274}, "sites": [["Sr", "2a", 0, 0, 0], ["Sr", "4i", 0, 0, 0.3067], ["Au", "2d", 0.5, 0, 0.5], ["Au", "8l", 0, 0.2846, 0.1241], ["Au", "8l", 0, 0.3677, 0.336], ["Ga", "4h", 0, 0.219, 0.5]]}}, "values": {"formation_energy_eV_per_atom": -0.568, "energy_above_hull_meV_per_atom": 53, "cohesive_energy_eV_per_atom": 3.56, "band_gap_eV": 0.0, "states_at_fermi_level_per_eV_per_atom": 0.34, "unenhanced_sommerfeld_coefficient_mJ_per_K2_per_mol_of_atoms": 0.8, "density_g_per_cm3": 11.71, "volume_Å3_per_atom": 22.03, "magnetic_order": "none", "formation_energy_with_spin_orbit_eV_per_atom": -0.569, "band_gap_with_spin_orbit_eV": 0.0, "states_at_fermi_level_with_spin_orbit_per_eV_per_atom": 0.35, "dimensions_of_bonding": 3, "is_polar": false, "nearest_neighbours_Å": {"Au–Ga": 2.62, "Au–Au": 2.76, "Sr–Au": 3.24}, "neighbours": {"Sr1": "12 Au (4 at 3.36 and 8 at 3.44 Å), 4 Ga at 3.62 Å and 2 Sr at 4.05 Å", "Sr2": "14 Au (10 at 3.24 to 3.39 and 4 at 3.81 to 3.82 Å), 2 Ga at 3.45 Å and 1 Sr at 4.05 Å", "Au1": "4 Au at 2.76 Å, 4 Ga at 3.26 Å and 4 Sr at 3.39 Å [distorted cuboctahedron]", "Au2": "5 Au at 2.76 to 3.23 Å, 2 Ga at 2.78 Å and 4 Sr (2 at 3.31, 1 at 3.36 and 1 at 3.82 Å)", "Au3": "1 Ga at 2.62 Å, 4 Au (1 at 2.77, 2 at 2.81 and 1 at 2.90 Å) and 5 Sr (2 at 3.24, 2 at 3.44 and 1 at 3.81 Å)", "Ga": "8 Au (2 at 2.62, 4 at 2.78 and 2 at 3.26 Å) and 4 Sr (2 at 3.45 and 2 at 3.62 Å)"}, "lowest_mixture_of_other_formulas": [{"formula": "Sr2Au6Ga3", "space_group": "R-3c", "share_of_atoms": 0.524, "formation_energy_eV_per_atom": -0.605, "structure_is_from": "the Materials Project"}, {"formula": "SrAu5", "space_group": "P6/mmm", "share_of_atoms": 0.238, "formation_energy_eV_per_atom": -0.482, "structure_is_from": "the Materials Project"}, {"formula": "SrAu2", "space_group": "Imma", "share_of_atoms": 0.238, "formation_energy_eV_per_atom": -0.793, "structure_is_from": "the Materials Project"}], "energy_above_that_mixture_meV_per_atom": 53}, "notes_on_the_results": {"notes": ["No lower state came from starting with parallel spins."]}, "run_times": {"relaxation_and_ground_state": ["The learned potential PET-MAD, first guess at the structure, which DFT may not use (14 atoms): 11 s on 4 vCPUs (AMD EPYC).", "r²SCAN single point, 2 runs (14 atoms): 20 s (135 k-points, light settings) and 25 s (45 k-points, spin-polarised) on 4 vCPUs (Intel Xeon).", "r²SCAN single point, 3 runs (14 atoms): from 6 s to 10 s (both of those: 135 k-points, spin-polarised, light settings) on 16 vCPUs (AMD EPYC), summing to 24 s.", "r²SCAN relaxation, 2 runs (14 atoms): 34 s (135 k-points, 6 steps) and 41 s (288 k-points, 4 steps) on 16 vCPUs (Intel Xeon).", "r²SCAN single point with band energies (14 atoms, 135 k-points, bands at 148 k-points): 17 s on 16 vCPUs (AMD EPYC).", "r²SCAN single point with density of states (14 atoms, 81 k-points, 648-point k-mesh for the density of states): 26 s on 16 vCPUs (AMD EPYC).", "r²SCAN+SOC single point with density of states (14 atoms, 81 k-points, 648-point k-mesh for the density of states): 83 s on 16 vCPUs (Intel Xeon).", "Together these used 64 vCPU-minutes."]}}